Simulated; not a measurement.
{"formula": "BaZrO3", "space_group": "Pm-3m", "property": "the optical frequencies, with the atoms that move in each", "method": {"name": "lattice dynamics at Γ, starting from the crystal as relaxed in optB86b-vdW", "program": "VASP 6.6.1", "run_in": "optB86b-vdW", "as_run": ["VASP calculated the vibrations at Γ from displacements in optB86b-vdW, for the relaxed crystal."], "in_general": "The harmonic frequencies at the zone centre of the primitive cell are calculated in the ground state's own method and magnetic order, for a metal or an insulator. They leave out the longitudinal shift, anharmonicity and the rest of the zone, so they can't show that a crystal is stable. Against 15 or more crystals' measurements, r²SCAN's and HSE06's highest frequency was typically 2 or 3% off, more if soft. Our DFT code gives the force constants, or VASP the forces on displaced atoms, from which our own scripts take them. The scripts impose the crystal's symmetry and the acoustic sum rule, and find the modes."}, "notes": ["VASP calculated the vibrations at Γ from displacements in optB86b-vdW, for the relaxed crystal."], "values": {"lowest_optical_vibration_at_Γ_in_cm⁻¹": 101, "highest_vibration_at_Γ_without_the_longitudinal_shift_in_cm⁻¹": 502}, "structure": {"cell": {"a": 4.202}, "sites": [["Ba", "1a", 0, 0, 0], ["Zr", "1b", 0.5, 0.5, 0.5], ["O", "3c", 0, 0.5, 0.5]], "relaxed_in": "optB86b-vdW", "starting_structure": "a measured one from the Crystallography Open Database"}, "notes_on_the_results": {"notes": ["Optical vibrations at Γ in cm⁻¹, each with the element that has the largest share of its kinetic energy: 101 (×3, 45% O), 187 (×3, 100% O), 192 (×3, 54% Zr), 502 (×3, 98% O). In a polar crystal these are the transverse frequencies.", "Each element's frequency in cm⁻¹, if one of its atoms moved in every primitive cell, all in step, with the other atoms held, as a root mean square over sites and directions: Ba 84, Zr 159 and O 317. The root mean square of all the frequencies at Γ, with the three acoustic ones as zero, is 258 cm⁻¹."]}, "run_times": {"this_calculation": ["VASP, optB86b-vdW forces in one displaced cell for Γ phonons, 8 runs (5 atoms, 128 k-points): 23 to 53 s each on 16 vCPUs, summing to 5.3 min."]}}